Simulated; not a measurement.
{"capacitor": "A film of wurtzite GaN (0001), 8 cation planes thick, at the polar bulk's lattice, between RhAl(110) electrodes", "model": "It's a periodic stack at 0 K, which starts as one domain with abrupt, coherent interfaces, though the search may move their outermost anions. One slab of the electrode joins the film's top to the next image's bottom, which shorts the capacitor. The cell's area is 43.8 Å², each plane has 5 of the film's cations, and the electrodes are strained onto it. Unless a change is named, the film starts stoichiometric, in whole bilayers. Polarisation is counted from the flat, layered form's, so it points to the metal-polar face.", "method": "Plane-wave PAW DFT in VASP 6.6.1 at 520 eV, with 4 irreducible k-points, Gaussian smearing of 0.15 eV and no spin. For each face the learned potential PET-MAD proposed structures, from a basin-hopping search of the registry and the outermost atoms' places, at one orientation of the electrode. Where it found several low ones, they were ranked by three DFT steps each, in a film of 6 cation planes whose middle was held as in the bulk. The whole stack's atoms and its third cell vector were then relaxed in r²SCAN+rVV10, with PET-MAD proposing the steps. Every other method is a single point on that structure. A barrier is the distance from the Fermi level to the film's band edge, extrapolated to its outermost cations along the straight line of the electrostatic potential at its middle's atoms, whose slope is the field. In a polar (001) fluorite that line is fitted with a tail from each face, which falls to 31% a plane, so its field is the one that the middle would have without the faces' distortions. r²SCAN+rVV10's edges are those of a crystal that repeats the film's middle, on a Γ-centred mesh and without spin–orbit coupling. Each other method's edges are those, moved by its difference from r²SCAN+rVV10 in the bulk. r²SCAN+rVV10, PBEsol, LDA and RPBE, whose gaps are too small, are each self-consistent in the whole stack. The values with HSE06's edges keep r²SCAN+rVV10's potential and Fermi level in the stack. The polarisation is the Berry phase of the crystal that repeats the middle, and the displacement field adds the electrons' response to the film's field, by PBEsol's optical permittivity. A layer's offset is null where it lacks a fifth or more of the bulk's anions. A contact is a pair within 1.2 times the sum of its covalent radii, and isn't a bond where anions lie between two metals.", "known_errors": "These ideal interfaces miss our marks against measured ones, which are rough, oxidised and full of defects. Our 52 barriers with HSE06's edges are a mean of 0.6 eV (28%) off, counting three that we couldn't calculate as wholly wrong, and their changes between electrodes 0.47 eV (94%), with 71% of signs right. In GaN the Fermi level always came out too near the valence band, by up to 1.2 eV. In our own tests, HSE06 in the whole stack differed from its edges alone by a mean of 0.15 eV, and by up to 0.7 (25%). An electrode twice as thick moved two stacks' barriers by up to 0.07 eV (3%), and Quantum ESPRESSO matched VASP's PBEsol barriers to a mean of 0.01 eV (under 1%). The barriers' changes on switching also miss our mark. Eight are a mean of 0.7 eV (130%) from measured ones, which is worse than guessing no change. SrRuO₃'s screening length on BaTiO₃ is 2.1 and 3.4 times two measured ones. An electrode twice as thick moved two stacks' changes by 0.05 eV (14 and 10%). Faces of nearly the same energy can have very different barriers, and the search can miss a lower one. Between HfO₂, Hf₀.₅Zr₀.₅O₂ and ZrO₂ on one electrode, beyond the usual shift between those films, 30% of the barriers differed by over 0.25 eV (14% of their mean), and the worst by 2.5 eV, which can reverse the change on switching. So such a difference may come from the face that was found, and not from the film or electrode.", "numerical_checks": "The relaxation took 5 DFT points, and left a largest force of 0.015 eV/Å. A single point with spin ended with no moment over 0.05 µB. A finer k-mesh moves PBEsol's barriers by up to 0.070 eV (3.7% of its gap), and the voltage across the film from 0.680 to 0.689 V (by 1%).", "doubts": ["The electrode is strained by up to 7.4%."], "the_film's_bulk": {"lattice": "stress-free", "atoms_in_its_cell": 4, "that_cell's_r²SCAN+rVV10_edges_A": [3.181, 3.181, 5.181], "angles_deg": [90.0, 90.0, 120.0], "gaps_eV": {"r²SCAN+rVV10": 2.32, "PBEsol": 1.91, "LDA": 1.96, "RPBE": 2.01, "TASK": 3.0, "HSE06": 3.25}, "the_polar_phase's_r²SCAN+rVV10_polarisation_across_the_film_uC_per_cm2": 133.9, "its_PBEsol_optical_permittivity": 5.9}, "the_electrodes": {"crystal": "CsCl-type RhAl", "face": "RhAl(110)", "r²SCAN+rVV10_bulk_a_b_c_A": [2.975, 2.975, 2.975], "principal_strains_to_fit_the_film_percent": [-5.5, -7.4], "atomic_planes": 5, "atoms_in_its_first_plane": {"Al": 4, "Rh": 4}}, "on_switching": {"about": "The downward state is the upward one inverted. Each polarity has its own lowest interfaces, so these include any change in their bonding or registry, which a real electrode may not follow. The effective screening length is ε₀ times the barrier's change over the displacement field's, and is negative where that bonding outweighs the imperfect screening.", "either_electrode": {"electron_barrier_with_the_polarisation_pointing_away_less_towards_it_eV": {"r²SCAN+rVV10": -0.78, "PBEsol": -0.68, "LDA": -0.67, "RPBE": -0.69, "the_methods_agree_in_sign": "yes", "PBEsol_on_a_finer_k-mesh": -0.69}, "r²SCAN+rVV10_effective_screening_length_A": -0.025}}, "polarised_upwards": {"outcome": "It stays polar, with 101% of the bulk's polarisation across its middle.", "between_the_outermost_cation_planes_A": 18.19, "barriers_at_the_bottom_and_top_eV": {"HSE06's edges on r²SCAN+rVV10's line-up": {"for_electrons": [0.94, 1.72], "for_holes": [2.3, 1.52]}, "r²SCAN+rVV10": {"for_electrons": [0.57, 1.35], "for_holes": [1.73, 0.95]}, "PBEsol": {"for_electrons": [0.36, 1.04], "for_holes": [1.54, 0.86]}, "LDA": {"for_electrons": [0.41, 1.08], "for_holes": [1.55, 0.88]}, "RPBE": {"for_electrons": [0.41, 1.1], "for_holes": [1.59, 0.9]}, "PBEsol_on_a_finer_k-mesh": {"for_electrons": [0.42, 1.11], "for_holes": [1.48, 0.79]}}, "upward_field_in_the_film_MV_per_cm": {"r²SCAN+rVV10": 4.3, "PBEsol": 3.7, "LDA": 3.7, "RPBE": 3.8}, "r²SCAN+rVV10_in_the_middle": {"upward_polarisation_of_its_structure_at_no_field_uC_per_cm2": 135.6, "upward_displacement_field_uC_per_cm2": 137.8, "strain_across_the_film_percent": 0.0}, "r²SCAN+rVV10_cation_planes_from_the_bottom": {"height_A": [0.0, 2.59, 5.18, 7.77, 10.36, 12.95, 15.55, 18.19], "cations'_offset_above_their_layer's_anions_A": [0.66, 0.64, 0.65, 0.65, 0.65, 0.65, 0.65, 0.69], "that_offset_in_the_bulk_A": [0.64, 0.64, 0.64, 0.64, 0.64, 0.64, 0.64, 0.64], "states_at_the_Fermi_level_per_eV_and_cation": [0.013, 0.0015, 0.00023, 6.4e-05, 0.00013, 0.0011, 0.0091, 0.042], "cations'_mean_Bader_charge_e": [1.59, 1.62, 1.62, 1.62, 1.62, 1.62, 1.61, 1.3]}, "r²SCAN+rVV10_interfaces": {"bottom": {"outermost_cations_to_the_electrode's_first_plane_A": 2.75, "that_plane's_buckling_A": 0.87, "outermost_non-metals'_heights_beyond_those_cations_A": {"N": [0.6, 0.67, 0.67, 0.69, 0.69]}, "contacts_from_the_film_to_the_electrode": [{"pair": "N–Al", "per_nm2": 11.4, "shortest_and_mean_A": [1.94, 2.04]}, {"pair": "N–Rh", "per_nm2": 4.6, "shortest_and_mean_A": [2.54, 2.54]}, {"pair": "Ga–Al", "per_nm2": 2.3, "shortest_and_mean_A": [2.7, 2.7]}, {"pair": "Ga–Rh", "per_nm2": 4.6, "shortest_and_mean_A": [3.03, 3.03]}], "Bader_charge_of_the_electrode's_nearer_half_e_per_nm2": 5.76, "outermost_non-metals'_mean_Bader_charges_e": {"N": -1.71}, "search": "PET-MAD relaxed 192 structures, and DFT tried 4. In J/m² over the chosen one they had 0.07, 0.00, 0.00, 0.01 in r²SCAN+rVV10, roughly, and -0.05, 0.00, 0.01, 0.05 on PET-MAD."}, "top": {"outermost_cations_to_the_electrode's_first_plane_A": 2.46, "that_plane's_buckling_A": 0.18, "outermost_non-metals'_heights_beyond_those_cations_A": {"N": [-0.77, -0.7, -0.69, -0.66, -0.66]}, "contacts_from_the_film_to_the_electrode": [{"pair": "Ga–Rh", "per_nm2": 11.4, "shortest_and_mean_A": [2.51, 2.68]}, {"pair": "Ga–Al", "per_nm2": 9.1, "shortest_and_mean_A": [2.87, 2.89]}], "Bader_charge_of_the_electrode's_nearer_half_e_per_nm2": -1.28, "outermost_non-metals'_mean_Bader_charges_e": {"N": -1.58}, "search": "Of 192 structures relaxed on PET-MAD, no other was distinct and low enough to try in DFT."}}, "r²SCAN+rVV10_structure": {"formula": "N40Ga40Al20Rh20", "cell_A": [[0.0, 5.51, 0.0], [-7.953, 2.755, 0.0], [3.511, 1.162, 32.315]], "only_these_atoms_are_printed": "those from 0.7 Å inside the outermost cations' planes to 3.7 Å outside", "atoms_x_y_z_A": "Rh -1.96 2.64 -3.08; Rh -6.01 5.39 -3.07; Rh -1.97 5.49 -2.99; Rh -6.00 2.74 -2.99; Al -3.87 4.01 -2.56; Al -4.10 6.77 -2.56; Al -0.01 4.01 -2.53; Al -0.01 1.27 -2.22; N -6.49 3.70 -0.69; N -1.48 0.95 -0.69; N -3.28 3.74 -0.67; N -4.69 6.49 -0.67; N -0.01 3.74 -0.60; Ga -1.64 2.81 -0.07; Ga -6.32 5.57 -0.06; Ga -4.85 2.81 -0.02; Ga -3.12 5.57 -0.02; Ga -0.01 5.50 0.16; N -3.23 5.57 17.49; N -1.56 2.82 17.50; N -4.76 2.83 17.53; N -0.04 0.08 17.53; Ga -4.85 6.49 18.12; Ga -7.89 6.49 18.14; Ga -1.67 0.99 18.21; Ga -3.13 3.74 18.23; Ga -6.38 3.74 18.24; Al -4.45 2.47 20.57; Rh -6.44 6.58 20.57; Al -0.47 5.22 20.59; Al -0.47 2.44 20.64; Al -4.45 5.19 20.65; Rh -2.45 1.08 20.69; Rh -2.47 3.83 20.71; Rh -6.43 3.83 20.75"}}, "run_times": ["r²SCAN+rVV10 relaxation of the film's bulk crystal in VASP (4 atoms): 376 s on 32 vCPUs (AMD EPYC).", "r²SCAN+rVV10, PBEsol, LDA, RPBE, TASK band edges of the film's bulk crystal in VASP (4 atoms): 32 s on 32 vCPUs (AMD EPYC).", "HSE06 band edges of the film's bulk crystal in VASP (4 atoms): 191 s on 32 vCPUs (AMD EPYC).", "r²SCAN+rVV10 Berry phases and PBEsol optical permittivity of the film's bulk crystal in VASP (4 atoms): 230 s on 32 vCPUs (AMD EPYC).", "r²SCAN+rVV10 relaxation of an electrode's bulk crystal in VASP (2 atoms): 98 s on 16 vCPUs (AMD EPYC).", "search for an interface's structure with the learned potential PET-MAD, 2 runs (80 atoms): 451 to 533 s each on 32 vCPUs (AMD EPYC).", "first relaxation of a capacitor with the learned potential PET-MAD, 5 runs (100 to 120 atoms): 17 to 42 s each on 8 vCPUs (AMD EPYC, Intel Xeon).", "r²SCAN+rVV10 relaxation of a capacitor in VASP, with steps from PET-MAD, 5 runs (100 to 120 atoms): 1,343 to 2,220 s each on 32 vCPUs (AMD EPYC, Intel Xeon).", "r²SCAN+rVV10 single point of a capacitor in VASP, with Bader charges by critic2 (120 atoms): 1,344 s on 32 vCPUs (AMD EPYC).", "PBEsol, LDA, RPBE single points of a capacitor in VASP (120 atoms): 1,143 s on 32 vCPUs (AMD EPYC).", "PBEsol single point of a capacitor in VASP (120 atoms): 960 s on 32 vCPUs (AMD EPYC).", "r²SCAN+rVV10 single point of a capacitor with spin in VASP (120 atoms): 1,874 s on 32 vCPUs (AMD EPYC).", "single points of a capacitor in VASP, with no result: 1,366 s on 32 vCPUs (Intel Xeon).", "r²SCAN+rVV10 band edges and Berry phase of a crystal that repeats the film's middle in VASP (4 atoms): 47 s on 32 vCPUs (AMD EPYC)."]}